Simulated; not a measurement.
{"fragment": "Ir(CH2CHCH2)(CO)3", "formula": "IrC6H5O3", "face": "Ir(111)", "about": "Part of a network of reactions for the thermal atomic layer deposition of Ir on itself. The slab was cut from the crystal at rev-vdW-DF2's lattice (a = 3.859 Å), and is 11.1 Å thick, with its lowest 67% of atoms held. In rev-vdW-DF2's tests of this slab with Cl, CO and an adatom, a finer k-mesh than the energies' moved an energy of adsorption by up to 0.02 eV (1.0%), a wider cell (where the site was the same) by 0.05 eV (2.3%), and more held layers by 0.06 eV (2.9%), where the percentages are of those energies' mean size.", "method": "Plane-wave PAW DFT. rev-vdW-DF2 made the structures and vibrations, from starts that learned potentials proposed, and r²SCAN+rVV10, optB88-vdW and RPBE are single points on those structures. optB88-vdW is close kin to rev-vdW-DF2, so their agreement shows little, and RPBE has no dispersion, so it binds large fragments too weakly. A star marks what is adsorbed. Each fragment is alone in its cell on a clean face, where a film that grows is crowded and rough. Energies are electronic, with no zero-point energy unless they say so. The slab is Ir150, with its lowest 100 atoms held, in a cell of 1.61 nm² by 30 Å, with a dipole correction. Its k-mesh is 2×2 shifted for structures and 3×3 shifted for energies, which are extrapolated from a Gaussian smearing of 0.2 eV. Each energy had a search for lower electronic states. rev-vdW-DF2's also tested for a magnet, and the other methods have spin only where it found one. Free molecules and solids were relaxed in rev-vdW-DF2 too, in cells and meshes of their own, and each method has one cutoff for them and the slab. Atoms count as bonded within 1.22 times the sum of their covalent radii plus 0.1 Å, and hollows of different stacking aren't told apart. Wavenumbers are with the slab held still, so by the reduced mass the stretch of a bond to one of its atoms is too low, by up to about half where that atom is much the lighter.", "search": "The learned potential PET-MAD relaxed 112 starts, which were made by bringing the free molecule down onto the face, and as that could put its centre on the slab, 72 more that were docked. It then tried 96 changes to the lowest. Another learned potential relaxed 144 more starts. DFT relaxed 6 of the proposed structures. Its state came from none of those searches' starts, but from a second search or a saddle's descent.", "known_errors": ["Against 9 binding energies of H, O and small molecules on Ru, Rh and Ir, derived from measurements, the mean absolute error was 0.33 eV (29% of the mean size) in rev-vdW-DF2, 0.49 (43%) in r²SCAN+rVV10, 0.33 (29%) in optB88-vdW and 0.29 (25%) in RPBE. In rev-vdW-DF2, all of them were too strong. RPBE's error is mostly that of NH₃ and two alkanes, which it binds too weakly or not at all. In rev-vdW-DF2, 7 differences between them of over 0.2 eV (0.61 on average) were 25% off, and 100% had the right sign. So rev-vdW-DF2 missed our pass mark (0.2 eV and 25%, with differences under 50% off and 85% right in sign). Trends between faces are barely tested. No measured case had a halogen, a precursor or a large ligand, or was on Mo or a compound.", "In all 26 whole reactions that were checked against tabulated enthalpies (of metal halides, carbonyls and RuO₄), all four methods put the way from the gaseous precursor to the film too far uphill, by a mean 1.6 to 1.9 eV a molecule (47% to 57% of the mean size). Their spread doesn't show this error, and how it's shared among the steps is unknown.", "A random 75 early fragments were searched again, about three times as hard and from another seed. In rev-vdW-DF2 that found a state over 0.1 eV lower (3% of a mean formation energy) in 6 of them, by at most 0.8 eV. The larger ones among them had had about 50 to 65 starts on PET-MAD, where later ones have 112."], "first_starts_that_became_something_else_on_PET-MAD": {"Ir(CH2CHCH2)(CO)2* + CO*": 47, "Ir(CH2CHCH2)(CO)* + 2 CO*": 11}, "adsorption_energy_eV": {"reaction": "Ir(CH2CHCH2)(CO)3(g) → Ir(CH2CHCH2)(CO)3*", "rev-vdW-DF2": -3.91, "r²SCAN+rVV10": -4.57, "optB88-vdW": -3.78, "RPBE": -1.8, "range": "2.77 eV, 79% of their mean size (0.79 eV without RPBE)", "signs": "agree"}, "formation_energy_eV": {"reaction": "Ir(solid) + 6 CH4(g) + 3 H2O(g) → Ir(CH2CHCH2)(CO)3* + 12.5 H2(g)", "rev-vdW-DF2": 5.79, "r²SCAN+rVV10": 6.33, "optB88-vdW": 5.6, "RPBE": 8.13, "range": "2.53 eV, 39% of their mean size (0.73 eV without RPBE)", "signs": "agree"}, "desorption": {"about": "Whole, by detailed balance with an ideal gas, assuming that every collision sticks with no barrier, on 15 sites a nm². It may react sooner. The adsorbate's atoms vibrate harmonically on a rigid slab, with imaginary modes and those under 50 cm⁻¹ raised to that, which understates the entropy of what is loosely bound.", "°C": [200, 300, 400], "rev-vdW-DF2_zero_point_change_on_adsorbing_eV": 0.02, "free_energy_of_adsorption_at_10_Pa_eV": {"rev-vdW-DF2": [-2.31, -1.98, -1.65], "r²SCAN+rVV10": [-2.97, -2.64, -2.31], "optB88-vdW": [-2.18, -1.85, -1.53], "RPBE": [-0.19, 0.14, 0.46]}, "log10_rate_constant_per_s": {"rev-vdW-DF2": [-20.9, -13.8, -8.8], "r²SCAN+rVV10": [-27.9, -19.6, -13.7], "optB88-vdW": [-19.6, -12.7, -7.8], "RPBE": [1.6, 4.8, 7.0], "range": [29.5, 24.4, 20.7], "range_without_RPBE": [8.3, 6.9, 5.9]}}, "in_rev-vdW-DF2": {"bonded": "Ir to 3 Ir; C to 1 Ir (×2); C to 3 Ir", "bonds_to_the_slab_Å": {"Ir1–Ir(s)": [2.68, 2.77, 2.8], "C10–Ir(s)": [1.95], "C12–Ir(s)": [2.01], "C14–Ir(s)": [2.04, 2.08, 2.11]}, "own_bonds_Å": {"Ir1–C2": 2.26, "Ir1–C5": 2.19, "C2–C5": 1.41, "Ir1–C7": 2.2, "C5–C7": 1.43, "Ir1–C10": 2.19, "C10–O11": 1.18, "Ir1–C12": 1.98, "C12–O13": 1.19, "C14–O15": 1.24}, "bader_charge_e": -0.39, "bader_charges_e": {"Ir1": 0.55, "C2": -0.09, "C5": -0.05, "C7": -0.11, "C10": 0.84, "O11": -1.08, "C12": 0.8, "O13": -1.1, "C14": 0.54, "O15": -1.06}, "work_function_eV": {"clean": 5.75, "with_it": 5.27}, "d_band_centre_of_the_bonded_atoms_when_clean_eV": -2.13, "largest_move_of_a_slab_atom_Å": 0.3, "wavenumbers_cm-1": "50 53 63 76 103 120 141 149 191 207 225 252 309 332 349 365 386 416 440 449 454 461 497 529 589 796 811 910 954 970 1002 1013 1201 1226 1393 1453 1458 1491 1738 1825 3032 3052 3087 3118 3146", "poses_and_their_eV_above_it_on_the_structures_mesh": [["Ir to 3 Ir; C to 1 Ir (×2); C to 3 Ir", 0.0], ["Ir to 3 Ir; C to 1 Ir (×3)", 0.35], ["Ir to 3 Ir; C to 1 Ir (×3)", 0.53], ["Ir to 3 Ir; C to 1 Ir (×4)", 0.53]], "structure_Å": "Ir1 0.00 0.00 2.35; C2 -0.38 0.34 4.56; H3 0.01 1.26 4.99; H4 -1.46 0.18 4.62; C5 0.51 -0.74 4.36; H6 1.57 -0.60 4.58; C7 0.11 -1.84 3.55; H8 0.87 -2.56 3.24; H9 -0.91 -2.24 3.61; C10 -0.23 2.17 2.22; O11 -0.32 2.97 3.07; C12 -1.93 -0.39 2.13; O13 -2.87 -0.53 2.85; C14 2.60 0.27 1.34; O15 2.35 0.36 2.55; Ir(s) 1.19 -0.59 0.03; Ir(s) -0.18 1.89 0.29; Ir(s) -1.58 -0.55 0.15; Ir(s) 3.98 -0.56 0.09; Ir(s) 2.60 1.90 0.03"}, "doubts": ["Some of these results are doubtful; see the notes after them."], "notes_on_the_results": {"doubts": ["It has a ligand that touches its Ir only by another atom than the usual C, which is 2.81 Å away.", "It is 0.35 eV higher in rev-vdW-DF2 in the lowest pose found with no bond past the usual limit.", "In DFT 2 of its 6 starts didn't stay whole, and the lowest of those became Ir(CH2CHCH2)(CO)2* + CO*, so this minimum may be a high and short-lived one, whose energy is no guide to how strongly the face binds it."]}, "run_times": ["a search for a fragment's poses with the learned potential PET-MAD (165 atoms): 4,742 s on 16 vCPUs (AMD EPYC).", "relaxations with a learned potential, and not DFT (165 atoms): 56 s on one shared H100.", "rev-vdW-DF2 relaxation of a slab, 7 runs (150 to 165 atoms): 177 to 1,707 s each on 16 vCPUs (AMD EPYC, Intel Xeon).", "a run of the DFT code that needed more memory, 2 runs (150 to 165 atoms): 260 to 267 s each on 16 vCPUs (AMD EPYC).", "rev-vdW-DF2 single point on a slab, with a search for lower electronic states, 2 runs (150 to 165 atoms): 870 to 962 s each on 32 vCPUs (AMD EPYC).", "r²SCAN+rVV10 single point on a slab, with a search for lower electronic states, 2 runs (150 to 165 atoms): 475 to 638 s each on 16 vCPUs (AMD EPYC).", "optB88-vdW single point on a slab, with a search for lower electronic states, 2 runs (150 to 165 atoms): 189 to 466 s each on 16 vCPUs (AMD EPYC, Intel Xeon).", "RPBE single point on a slab, with a search for lower electronic states, 2 runs (150 to 165 atoms): 123 to 243 s each on 16 vCPUs (AMD EPYC).", "rev-vdW-DF2 single point on a slab, with a search for lower electronic states (150 atoms): 111 s on 16 vCPUs (AMD EPYC).", "rev-vdW-DF2 force constants of an adsorbate by finite differences in the DFT code, 3 runs (165 atoms): 1,855 to 2,883 s each on 16 vCPUs (AMD EPYC, Intel Xeon)."]}